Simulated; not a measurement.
{"formula": "CuGaAl", "space_group": "P4_2/mmc", "property": "plasma frequency and Fermi velocity", "method": {"name": "r²SCAN", "program": "The DFT code and BoltzTraP2 26.3.1", "known_error": "In our tests on 28 metals, its plasma frequencies missed the measured ones by 13% in the median and were mostly too high, most of all in the magnets Fe and FeSn, at 1.7 and 2.6 times the measured."}, "notes": ["BoltzTraP2 interpolated the bands from 205 irreducible k-points. The sums over the Fermi surface are at 300 K, without spin–orbit coupling. The plasma frequency is Drude's, unscreened. All electrons are taken to have one mean free path λ, which isn't calculated. Correlations that make electrons heavier are left out."], "values": {"plasma_frequency_eV": 8.22, "rms_fermi_velocity_1e5_m_per_s": 12.2, "resistivity_times_mean_free_path_1e-16_ohm_m2": 9.31, "lowest_plasma_frequency_eV": 7.97, "highest_plasma_frequency_eV": 8.35, "resistivity_times_mean_free_path_along_best_axis_1e-16_ohm_m2": 9.0, "resistivity_times_mean_free_path_along_worst_axis_1e-16_ohm_m2": 10.0}, "structure": {"cell": {"a": 4.031, "c": 5.785}, "sites": [["Cu", "2c", 0, 0.5, 0], ["Ga", "2e", 0, 0, 0.25], ["Al", "2f", 0.5, 0.5, 0.25]], "relaxed_in": "r²SCAN", "starting_structure": "a calculated one from the Open Quantum Materials Database"}, "ground_state": {"method": "r²SCAN", "program": "dft", "energy_above_hull_meV_per_atom": 10, "magnetic_order": "none"}, "notes_on_the_results": {"notes": ["The plasma frequency is 8.35 eV in the ab plane and 7.97 along c, with a root mean square of 8.22. On their own k-mesh, these sums have 0.27 states per eV and atom at the Fermi level.", "The resistivity times λ is 9.00 × 10⁻¹⁶ Ω m² in the ab plane and 10.0 along c, with a harmonic mean of 9.31.", "The remaining notes are on the crystal's structure and ground state.", "The crystal lies 10 meV per atom above another structure of this formula, one from Alexandria in space group F-43m."]}, "run_times": {"this_property": ["r²SCAN single point with band energies, 3 runs (6 atoms, 490 k-points): from 12 s (bands at 90 k-points) to 17 s (bands at 320 k-points) on 4 vCPUs (Intel Xeon), summing to 42 s.", "BoltzTraP2, band interpolation and Boltzmann transport, 2 runs (6 atoms, 5 bands): 9 s (90 irreducible k-points) and 9 s (205 irreducible k-points) on 4 vCPUs (AMD EPYC).", "Together these used 4.0 vCPU-minutes."]}}